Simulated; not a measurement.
{"formula": "CuIn0.375Ga0.625Se2", "space_group": "I-42d", "property": "random alloy", "of": {"alloy": "CuIn1-xGaxSe2", "x": 0.625}, "method": {"name": "r²SCAN on a special quasirandom cell of 96 atoms, at 0 K and without the entropy of mixing; the gap is HSE06's without spin–orbit coupling, self-consistent on one k-point, plus what a dense mesh adds in the end members, and with degenerate band edges averaged", "program": "The DFT code, and icet 4.0 for the arrangement", "known_error": "In our tests on 14 alloys of tetrahedral semiconductors, the gap (with spin–orbit coupling, where that was calculated) was on average 0.2 eV narrower than the measured one (mostly at low temperature); outside the nitrides the bowing was on average 0.1 eV off, and usually too small; and six alloys' interaction parameters lay on average 0.03 eV from those fitted to phase diagrams, usually above."}, "notes": ["The gap with spin–orbit coupling is HSE06's, less the 0.03 eV that the coupling takes from the end members' gaps in r²SCAN, in proportion.", "The distances are means over each shared site's 4 nearest atoms.", "Our list of phases has no other structure of this formula, so none was compared."], "values": {"band_gap_eV": 1.1, "band_gap_with_spin_orbit_eV": 1.07, "gap_type": "direct", "valence_top_at": "Γ", "conduction_bottom_at": "Γ", "bowing_at_this_x_eV": 0.11, "end_members_gaps_in_this_structure_eV": {"CuInSe2": 0.75, "CuGaSe2": 1.35}, "mixing_energy_meV_per_atom": 5.0, "interaction_parameter_eV_per_shared_site": 0.085, "formation_energy_eV_per_atom": -0.564, "density_g_per_cm3": 5.61, "volume_Å3_per_atom": 22.82, "volume_above_vegards_law_percent": 0.0, "mean_nearest_neighbour_distances_Å": {"In–Se": 2.6, "Ga–Se": 2.44}}, "structure": {"cell": {"a": 5.678, "c": 11.327}, "sites": [["Cu", "4a", 0, 0, 0], [{"In": 0.375, "Ga": 0.625}, "4b", 0, 0, 0.5], ["Se", "8d", 0.2364, 0.25, 0.125]], "relaxed_in": "r²SCAN", "starting_structure": "one between the relaxed CuInSe2 and CuGaSe2, both begun in the structure of CuInSe2, which is a measured one from the Crystallography Open Database"}, "ground_state": {"method": "r²SCAN", "program": "dft", "energy_above_hull_meV_per_atom": 5}, "notes_on_the_results": {"notes": ["The structure is the supercell's average, in CuInSe2's symmetry, and the atoms lie up to 0.18 Å from its sites. A learned potential took the relaxation's first steps, and DFT finished it.", "The formation energy is relative to fcc Cu, α-Ga, tetragonal In and trigonal Se."]}, "run_times": {"this_property": ["r²SCAN single point, 10 runs (8 atoms): from 11 s (96 k-points) to 2.1 min (200 k-points, spin-polarised, light settings) on 4 vCPUs (Intel Xeon), summing to 4.9 min.", "r²SCAN relaxation, 2 runs (8 atoms, 4 steps): 45 s (200 k-points) and 45 s (5×5×5 k-mesh) on 4 vCPUs (Intel Xeon).", "r²SCAN relaxation (96 atoms, 2×2×2 k-mesh, 4 steps): 21 min on 16 vCPUs (Intel Xeon).", "r²SCAN single point with band energies, 6 runs (8 atoms): from 7 s (12 k-points, bands at 1 k-point) to 34 s (245 k-points, bands at 105 k-points) on 4 vCPUs, summing to 1.8 min.", "r²SCAN single point with band energies, 2 runs: 39 s (8 atoms, 245 k-points, bands at 336 k-points) and 1.7 min (96 atoms, 1 k-point, bands at 1 k-point) on 16 vCPUs.", "The learned potential PET-MAD, relaxations of the shaken end members, with the choice of their supercell (96 atoms): 31 s on 4 vCPUs (Intel Xeon).", "HSE06 single point with band energies, 4 runs (8 atoms, bands at 1 k-point): from 34 s (12 k-points) to 93 s (5×5×5 k-mesh) on 16 vCPUs, summing to 3.9 min.", "icet and the learned potential PET-MAD, search for a special quasirandom structure, and its relaxation to start DFT from (96 atoms): 34 s on 4 vCPUs (Intel Xeon).", "r²SCAN+SOC single point with band energies, 2 runs (8 atoms, 12 k-points, bands at 1 k-point): 42 to 52 s each on 4 vCPUs (Intel Xeon).", "HSE06 single point with unfolded bands (96 atoms, 1 k-point, bands at 1 k-point): 13 min on 32 vCPUs (AMD EPYC).", "Together these used 15 vCPU-hours.", "Its runs, timed or not, include those on its pure end members."]}}